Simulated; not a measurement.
{"series": "A metal's adatom takes a ligand from the terrace and desorbs (the metal and its face: Ta on Ta(110); the atoms of that element that it already has: 2; its other ligands, which are O atoms: 1; the atoms of that element on the cell's terrace: 1)", "what_changes": "the element that it takes", "about": "These values are gathered from the members' own records, and the series may have further members that aren't given here. A pair of members is compared in the methods that have both. The methods disagree on it if two put it in opposite orders, each by more than any stated margin, and it's otherwise too close to tell if one is within that margin. Signs are counted likewise. A percentage is null where the mean size is within the margin. Agreement between methods doesn't show that they're right.", "quantities": [{"quantity": "the barrier to the ligand's uptake, from the lowest earlier minimum, in eV", "methods_and_checks": ["Plane-wave PAW DFT on slabs in the DFT code, with no zero-point terms. A learned potential proposed the structures, r²SCAN+rVV10 converged them, and any other method is a single point on those. This sort of step hasn't been checked against measurements. In a related check of 14 measured bonds of H, O, Cl and I atoms to metals, r²SCAN+rVV10 overbound by a mean 12% (28% in the four with a halogen), where RPBE erred by 5%. RPBE has no dispersion term, so can put a state that dispersion binds, as it does a large adsorbed molecule, far too high. The methods' agreement is therefore also counted without it. Each member's path starts from just one arrangement. So a difference of several tenths of an eV, or as much as a barrier itself, may only reflect the side from which the ligand comes, or a missed path."], "members": [{"member": "F", "note": "Its own record lists a doubt. One of its adsorbed product's ligands still sits in a hollow of the terrace. The barrier counts from before a move of 5.0 Å to the path's start, whose own saddle wasn't located. Its path ends 0.28 eV above the lowest adsorbed product found. ", "r²SCAN+rVV10": 0.77, "rev-vdW-DF2": 0.73, "RPBE": 0.81}, {"member": "Cl", "note": "It counts from a form of the surface 0.11 eV below the prepared one. One of its adsorbed product's ligands still sits in a hollow of the terrace. The barrier counts from before a move of 3.9 Å to the path's start, whose own saddle wasn't located. Its path ends 0.15 eV above the lowest adsorbed product found. ", "r²SCAN+rVV10": 0.8, "rev-vdW-DF2": 0.69, "RPBE": 0.77}], "agreement": {"margin": 0.03, "all methods but RPBE": {"on_each_member's_sign": {"agree": 2, "disagree": 0}, "on_each_pair's_order": {"agree": 0, "disagree": 0, "too_close_to_tell": 1}}, "all methods": {"on_each_member's_sign": {"agree": 2, "disagree": 0}, "on_each_pair's_order": {"agree": 0, "disagree": 0, "too_close_to_tell": 1}}, "rev-vdW-DF2 against r²SCAN+rVV10": {"on_each_member's_sign": {"agree": 2, "disagree": 0}, "on_each_pair's_order": {"agree": 0, "disagree": 0, "too_close_to_tell": 1}, "mean_difference": -0.075, "mean_absolute_difference_as_percent_of_the_mean_size": 9.6, "mean_absolute_difference_in_changes_between_members_as_percent_of_their_mean_size": 233.3}, "RPBE against r²SCAN+rVV10": {"on_each_member's_sign": {"agree": 2, "disagree": 0}, "on_each_pair's_order": {"agree": 0, "disagree": 0, "too_close_to_tell": 1}, "mean_difference": 0.005, "mean_absolute_difference_as_percent_of_the_mean_size": 4.5, "mean_absolute_difference_in_changes_between_members_as_percent_of_their_mean_size": 233.3}}}, {"quantity": "the reaction energy of the ligand's uptake, to the lowest adsorbed product found, in eV", "methods_and_checks": ["Plane-wave PAW DFT on slabs in the DFT code, with no zero-point terms. A learned potential proposed the structures, r²SCAN+rVV10 converged them, and any other method is a single point on those. This sort of step hasn't been checked against measurements. In a related check of 14 measured bonds of H, O, Cl and I atoms to metals, r²SCAN+rVV10 overbound by a mean 12% (28% in the four with a halogen), where RPBE erred by 5%. RPBE has no dispersion term, so can put a state that dispersion binds, as it does a large adsorbed molecule, far too high. The methods' agreement is therefore also counted without it."], "members": [{"member": "F", "note": "Its own record lists a doubt. One of its adsorbed product's ligands still sits in a hollow of the terrace.", "r²SCAN+rVV10": 0.28, "rev-vdW-DF2": 0.15, "RPBE": 0.2}, {"member": "Cl", "note": "It counts from a form of the surface 0.11 eV below the prepared one. One of its adsorbed product's ligands still sits in a hollow of the terrace.", "r²SCAN+rVV10": 0.57, "rev-vdW-DF2": 0.4, "RPBE": 0.72}], "agreement": {"margin": 0.03, "all methods but RPBE": {"on_each_member's_sign": {"agree": 2, "disagree": 0}, "on_each_pair's_order": {"agree": 1, "disagree": 0}}, "all methods": {"on_each_member's_sign": {"agree": 2, "disagree": 0}, "on_each_pair's_order": {"agree": 1, "disagree": 0}}, "rev-vdW-DF2 against r²SCAN+rVV10": {"on_each_member's_sign": {"agree": 2, "disagree": 0}, "on_each_pair's_order": {"agree": 1, "disagree": 0}, "mean_difference": -0.15, "mean_absolute_difference_as_percent_of_the_mean_size": 35.3, "mean_absolute_difference_in_changes_between_members_as_percent_of_their_mean_size": 13.8}, "RPBE against r²SCAN+rVV10": {"on_each_member's_sign": {"agree": 2, "disagree": 0}, "on_each_pair's_order": {"agree": 1, "disagree": 0}, "mean_difference": 0.035, "mean_absolute_difference_as_percent_of_the_mean_size": 27.1, "mean_absolute_difference_in_changes_between_members_as_percent_of_their_mean_size": 79.3}}}, {"quantity": "the desorption energy of the lowest adsorbed product found, in eV", "methods_and_checks": ["Plane-wave PAW DFT on slabs in the DFT code, with no zero-point terms. A learned potential proposed the structures, r²SCAN+rVV10 converged them, and any other method is a single point on those. This sort of step hasn't been checked against measurements. In a related check of 14 measured bonds of H, O, Cl and I atoms to metals, r²SCAN+rVV10 overbound by a mean 12% (28% in the four with a halogen), where RPBE erred by 5%. RPBE has no dispersion term, so can put a state that dispersion binds, as it does a large adsorbed molecule, far too high. The methods' agreement is therefore also counted without it."], "members": [{"member": "F", "note": "Its own record lists a doubt. One of its adsorbed product's ligands still sits in a hollow of the terrace.", "r²SCAN+rVV10": 3.86, "rev-vdW-DF2": 3.21, "RPBE": 1.93}, {"member": "Cl", "note": "One of its adsorbed product's ligands still sits in a hollow of the terrace.", "r²SCAN+rVV10": 4.98, "rev-vdW-DF2": 4.24, "RPBE": 2.2}], "agreement": {"margin": 0.03, "all methods but RPBE": {"on_each_member's_sign": {"agree": 2, "disagree": 0}, "on_each_pair's_order": {"agree": 1, "disagree": 0}}, "all methods": {"on_each_member's_sign": {"agree": 2, "disagree": 0}, "on_each_pair's_order": {"agree": 1, "disagree": 0}}, "rev-vdW-DF2 against r²SCAN+rVV10": {"on_each_member's_sign": {"agree": 2, "disagree": 0}, "on_each_pair's_order": {"agree": 1, "disagree": 0}, "mean_difference": -0.695, "mean_absolute_difference_as_percent_of_the_mean_size": 15.7, "mean_absolute_difference_in_changes_between_members_as_percent_of_their_mean_size": 8.0}, "RPBE against r²SCAN+rVV10": {"on_each_member's_sign": {"agree": 2, "disagree": 0}, "on_each_pair's_order": {"agree": 1, "disagree": 0}, "mean_difference": -2.35, "mean_absolute_difference_as_percent_of_the_mean_size": 53.3, "mean_absolute_difference_in_changes_between_members_as_percent_of_their_mean_size": 75.9}}}, {"quantity": "the reaction energy, to the product in the gas, in eV", "methods_and_checks": ["Plane-wave PAW DFT on slabs in the DFT code, with no zero-point terms. A learned potential proposed the structures, r²SCAN+rVV10 converged them, and any other method is a single point on those. This sort of step hasn't been checked against measurements. In a related check of 14 measured bonds of H, O, Cl and I atoms to metals, r²SCAN+rVV10 overbound by a mean 12% (28% in the four with a halogen), where RPBE erred by 5%. RPBE has no dispersion term, so can put a state that dispersion binds, as it does a large adsorbed molecule, far too high. The methods' agreement is therefore also counted without it."], "members": [{"member": "F", "note": "Its own record lists a doubt. One of its adsorbed product's ligands still sits in a hollow of the terrace.", "r²SCAN+rVV10": 4.15, "rev-vdW-DF2": 3.36, "RPBE": 2.13}, {"member": "Cl", "note": "It counts from a form of the surface 0.11 eV below the prepared one. One of its adsorbed product's ligands still sits in a hollow of the terrace.", "r²SCAN+rVV10": 5.55, "rev-vdW-DF2": 4.64, "RPBE": 2.92}], "agreement": {"margin": 0.03, "all methods but RPBE": {"on_each_member's_sign": {"agree": 2, "disagree": 0}, "on_each_pair's_order": {"agree": 1, "disagree": 0}}, "all methods": {"on_each_member's_sign": {"agree": 2, "disagree": 0}, "on_each_pair's_order": {"agree": 1, "disagree": 0}}, "rev-vdW-DF2 against r²SCAN+rVV10": {"on_each_member's_sign": {"agree": 2, "disagree": 0}, "on_each_pair's_order": {"agree": 1, "disagree": 0}, "mean_difference": -0.85, "mean_absolute_difference_as_percent_of_the_mean_size": 17.5, "mean_absolute_difference_in_changes_between_members_as_percent_of_their_mean_size": 8.6}, "RPBE against r²SCAN+rVV10": {"on_each_member's_sign": {"agree": 2, "disagree": 0}, "on_each_pair's_order": {"agree": 1, "disagree": 0}, "mean_difference": -2.33, "mean_absolute_difference_as_percent_of_the_mean_size": 47.9, "mean_absolute_difference_in_changes_between_members_as_percent_of_their_mean_size": 43.6}}}]}